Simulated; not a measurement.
{"formula": "CrSnSbO6", "space_group": "P-31c", "property": "Mössbauer parameters", "of": {"nucleus": "121Sb"}, "method": {"name": "r²SCAN", "program": "dft", "known_error": "In our tests its isomer shifts missed 16 measured ones by 0.5 mm/s on average, and its quadrupole couplings missed 83 measured ones of various elements, three of them Sb's, by 10% in the median."}, "notes": ["The parameters are for atoms at rest. Velocities are for the γ ray of 37.13 keV. They are calculated without the U, on the structure and in the magnetic order that r²SCAN+U gave. The coupling is eQVzz, for the ground level's tabulated quadrupole moment Q of −543 mb (Stone, IAEA, INDC(NDS)-0833, 2021).", "The hyperfine field rests on the calculated magnetic order, leaves out its orbital and dipolar parts, and isn't given as a value. At Sb in Pd₂MnSb it was 15% too large (Phys. Rev. C 13, OSTI 7362589).", "The isomer shift is against InSb, from the density at the nucleus by a straight line that is fitted to the measured shifts of 16 sites. In our tests that line put InSb itself at +0.47 mm/s, and not at zero. How well it ranks similar crystals hasn't been tested.", "Spin–orbit coupling is left out, which can move the gradients at and beside Sn and Sb. In our tests it moved some heavy elements' by next to nothing, and Bi's in Bi₂Se₃ by over half.", "The gradients are those of the magnetic state, whose order, uneven filling of the orbitals or slight distortion can give a site a gradient or an asymmetry that the structure's symmetry forbids.", "The remaining notes are on the crystal's structure and ground state.", "In our tests on oxides, the gap in r²SCAN with a U missed measured ones by 0.5 eV on average, and was about as often too wide as too narrow.", "r²SCAN+U can choose the wrong magnetic order, or give one to a crystal that really has none."], "structure": {"cell": {"a": 5.083, "c": 8.888}, "sites": [["Cr", "2c", "1/3", "2/3", 0.25], ["Sn", "2b", 0, 0, 0], ["Sb", "2d", "2/3", "1/3", 0.25], ["O", "12i", 0, 0.3425, 0.6302]], "relaxed_in": "r²SCAN+U (U = 1 eV on Cr)", "starting_structure": "a calculated one from the Alexandria database"}, "values": {"sites": {"Sb": {"isomer_shift_mm_per_s": 7.97, "quadrupole_coupling_mm_per_s": -1.55, "Vzz_1e21_V_per_m2": 3.54, "asymmetry": 0.0, "Vzz_axis": "along c", "contact_hyperfine_field_T": null}}}, "ground_state": {"method": "r²SCAN+U", "program": "dft", "energy_above_hull_meV_per_atom": 56, "magnetic_order": "antiferromagnetic"}, "notes_on_the_results": {"notes": ["At Sb the calculation gives a contact hyperfine field of size 12.3 T.", "By Löwdin's projections, Sb's valence shell holds 0.99 s and 1.77 p electrons, of which the p orbital along the axis of Vzz holds 0.58 electrons, and the two across it 0.59 each on average. These counts move charge from anions to cations, so they compare only between sites with like neighbours, and to about 0.03 electron. In our tests an imbalance of under 0.2 electron followed the gradient poorly. In a few test crystals an s electron was worth about −19 mm/s of shift, and a p electron +1.", "The remaining notes are on the crystal's structure and ground state.", "The crystal lies 56 meV per atom above another structure of this formula, one from the Materials Project in space group P4_2nm."]}, "run_times": {"this_property": ["r²SCAN single point, 2 runs (36 atoms, spin-polarised): 22 s (90 k-points) and 24 s (24 k-points) on 16 vCPUs.", "r²SCAN single point with electric field gradients (36 atoms, 90 k-points, spin-polarised): 53 s on 16 vCPUs (Intel Xeon).", "r²SCAN single point (36 atoms, 90 k-points, spin-polarised): 2.3 min on 16 vCPUs (Intel Xeon).", "Together these used 63 vCPU-minutes."]}}